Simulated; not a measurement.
{"material": "Er on AlGaN₂(10-10)", "family": "contacts to nitride semiconductors", "design": {"semiconductor": "AlGaN2", "face": "(10-10)", "contact": "Er"}, "name": "Er on AlGaN₂(10-10)", "semiconductor": "AlGaN2", "semiconductor_face": "(10-10)", "contact": "Er", "contact_structure": "hcp", "contact_space_group": "P6_3/mmc", "spin": "none, so any magnetic order is left out", "terminating_element": null, "segregated_element": null, "method": "Periodic cells of alternating semiconductor and contact, each with two interfaces and its own orientation of the contact, which takes the strain. The learned potential PET-MAD chose each cell's endings and arrangement. Our DFT code then relaxed all but the semiconductor's middle in r²SCAN (PAW, 480 eV). That build's own runs of the bulk crystals set its energies and levels against tables of the crystals' lattices, energies of formation and HSE06 band edges. Those tables and the comparison with measurements were made beforehand, with older builds of our DFT code. A barrier joins r²SCAN's Fermi level to the bulk's HSE06 band edges through the electrostatic potential in that middle, with spin–orbit coupling in the valence edge. It is the named face's, and the interface energy is the mean of that face's and the opposite one's. The interface energy is against the bulk semiconductor and the strained contact, whose strain energy is r²SCAN's, at the chemical potentials given, which are in the middle of any range that is left free, and against the pure element for any added atoms. What any stress in that crystal adds to their difference is taken out. The comparison with measurements doesn't test that strain energy. The interface energy with no reservoir has each cell at the potentials that favour it least, of those that the two crystals allow with the difference between the two mixed elements held as given. A relaxation has settled once its forces are under 0.12 eV/Å and the next step promises under 0.03 eV, or once they are under 0.35 eV/Å and two steps have gained under 0.03 eV.", "check_against_measurements": {"summary": "This method failed its comparison with measurements on such contacts. Against published electron barriers of 13 contacts on GaN and AlN, it was 1.16 eV off (root mean square), though studies of n-type and p-type layers differ by more than that among themselves. Within one study, the difference between two contacts was 1.00 eV off, which is worse than the 0.42 eV of predicting none. AlGaN₂, BN, most compounds and interface energies are unchecked. That comparison came before the search was made to favour stoichiometric faces, and a rerun of most of its cases was still worse than predicting none. The calculated gaps of GaN and AlN are 3.15 and 5.61 eV, against a measured 3.43 (Liu et al., MRS Proceedings) and 6.02 (Physical Review B 82, 075208, 2010). So these values are this method's, and aren't known to be a real contact's.", "properties": {}}, "notes": ["this face is nonpolar, but the ordered crystal's two sides differ, so the barrier is one side's, and is rough, as the potential's slope in the semiconductor's middle is followed in a straight line to the face", "the 4f electrons of Er are held in the core, as for a trivalent atom", "every interface is clean and at 0 K; the search lets the outer 3 to 4 Å of each crystal mix, which for a reactive metal can take up most or all of the contact, as that may be only 11 Å thick", "the search is short and can miss the lowest arrangement, and the barriers have no image lowering or band bending", "the k-mesh is shifted to leave out the zone's centre, so states at a band's very edge aren't sampled; a negative barrier means that the Fermi level lies in the band, and its size is rough", "VASP supplied the band edges' small steps from the k-mesh to the true extrema, and the spin–orbit shift", "the learned potential was given Y in place of Er", "the two mixed elements' chemical potentials differ as the energies of formation of AlN and GaN do, or as nearly as the contact allows", "in choosing the cells, any more or less N than a stoichiometric face has was priced at whichever end of the semiconductor's range of chemical potentials favours it least", "AlGaN₂ is an ordered crystal, which stands for the alloy with equal parts"], "caution": "Some of these results are doubtful; see the notes after them.", "electron_barrier_eV": 1.69, "hole_barrier_eV": 2.49, "hse06_band_gap_eV": 4.18, "interface_energy_J_per_m2": -2.57, "interface_energy_with_no_reservoir_J_per_m2": -2.09, "values_are": "means over the cells", "cells_without_a_result": 0, "barrier_standard_error_eV": 0.27, "barrier_standard_error_is": "from the 0.27 eV by which such a contact's cells usually scatter", "chemical_potentials_against_the_elements_eV": {"Al": -2.6, "Ga": -0.65, "N": -0.65, "Er": 0.0}, "cells": [{"contact_face": "(0001)", "contact_strains_percent": [1.4, -5.2], "area_angstrom2": 32.1, "formula": "Al16Er18Ga18N37", "electron_barrier_eV": 1.69, "hole_barrier_eV": 2.49, "interface_energy_J_per_m2": -2.57, "rough_electron_barrier_at_the_opposite_face_eV": 0.83, "k_mesh": [6, 6, 1], "largest_force_eV_per_angstrom": 0.167, "relaxation_settled": true, "thickest_mixed_layer_angstrom": 2.6, "contact_atoms": 18, "contact_atoms_over_3.6_angstrom_from_the_semiconductors": 6, "structure_from_the_learned_potential": {"lattice_angstrom": [[3.145, 5.098, 0.0], [-3.145, 5.098, 0.0], [-1.662, 1.46, 40.743]], "species": ["Er", "Er", "Er", "Ga", "Er", "Er", "Er", "N", "N", "Er", "N", "N", "Al", "Al", "N", "N", "Ga", "Ga", "Al", "N", "Al", "N", "N", "N", "Ga", "Ga", "Al", "N", "Al", "N", "Ga", "N", "Ga", "N", "Al", "N", "Al", "N", "Ga", "N", "Ga", "N", "Al", "N", "Al", "N", "Ga", "N", "Ga", "N", "Al", "N", "Al", "N", "Ga", "N", "Ga", "N", "Al", "N", "Al", "N", "Ga", "N", "Ga", "N", "Al", "Al", "N", "N", "N", "Ga", "N", "Ga", "Er", "Er", "Ga", "N", "N", "N", "Er", "Er", "Er", "Er", "Er", "Er", "Er", "Er", "Er"], "cartesian_positions_angstrom": [[0.499, 1.366, -18.674], [0.596, 4.715, -18.322], [0.524, 8.077, -17.764], [-0.076, 2.915, -15.926], [-1.475, 5.663, -15.89], [1.61, 5.35, -14.707], [-1.54, 3.611, -13.292], [-0.109, 5.464, -13.262], [-3.02, 5.336, -13.238], [-1.636, 7.119, -13.066], [0.004, 3.156, -11.463], [-0.01, 8.212, -11.442], [0.064, 5.082, -11.376], [-0.058, 10.112, -11.351], [-1.578, 5.666, -10.515], [1.58, 5.636, -10.447], [1.576, 7.597, -10.446], [-1.572, 7.65, -10.342], [-1.572, 5.089, -8.636], [-1.571, 3.196, -8.662], [1.573, 5.101, -8.596], [1.57, 3.214, -8.595], [-0.007, 5.676, -7.737], [0.007, 0.576, -7.735], [0.012, 7.637, -7.699], [-0.012, 2.538, -7.696], [-0.002, 5.106, -5.89], [-0.003, 3.214, -5.912], [0.003, 0.008, -5.889], [0.002, 8.31, -5.913], [-1.573, 2.55, -4.994], [1.573, 5.681, -4.994], [1.573, 2.55, -4.994], [-1.573, 5.681, -4.994], [1.573, 5.109, -3.178], [1.573, 3.217, -3.178], [-1.573, 5.109, -3.178], [-1.573, 3.217, -3.178], [0.0, 2.55, -2.27], [0.0, 0.584, -2.27], [0.0, 7.647, -2.27], [0.0, 5.681, -2.27], [0.0, 0.012, -0.454], [0.0, 8.314, -0.454], [0.0, 5.109, -0.454], [0.0, 3.217, -0.454], [1.573, 2.55, 0.454], [-1.573, 5.681, 0.454], [-1.573, 2.55, 0.454], [1.573, 5.681, 0.454], [-1.573, 5.109, 2.27], [-1.573, 3.217, 2.27], [1.573, 5.109, 2.27], [1.573, 3.217, 2.27], [0.0, 7.647, 3.178], [0.0, 5.681, 3.178], [0.0, 2.55, 3.178], [0.0, 0.584, 3.178], [0.0, 5.109, 4.994], [0.0, 3.217, 4.994], [0.0, 0.012, 4.994], [0.0, 8.314, 4.994], [-1.564, 2.558, 5.914], [1.575, 5.692, 5.924], [1.568, 2.545, 5.862], [-1.577, 5.682, 5.899], [-1.573, 5.145, 7.682], [1.576, 5.075, 7.702], [1.559, 3.188, 7.676], [-1.542, 3.244, 7.816], [-0.005, 5.649, 8.657], [-0.044, 7.644, 8.611], [-0.019, 0.531, 8.725], [0.09, 2.555, 8.779], [-1.8, 4.46, 10.539], [1.32, 6.076, 10.618], [-1.336, 7.938, 10.809], [-0.806, 6.054, 12.018], [2.365, 4.442, 12.023], [-1.079, 2.682, 12.275], [0.202, 1.052, 13.276], [0.172, 4.334, 13.277], [0.156, 7.792, 13.399], [-1.008, 2.708, 16.536], [-1.044, 6.093, 16.496], [2.108, 4.422, 16.484], [0.005, 7.828, 19.396], [0.078, 0.942, 19.458], [0.13, 4.449, 19.445]]}, "structure_relaxed_in_r2scan": {"lattice_angstrom": [[3.145, 5.098, 0.0], [-3.145, 5.098, 0.0], [-1.077, 1.586, 39.972]], "species": ["Er", "Er", "Er", "Ga", "Er", "Er", "Er", "N", "N", "Er", "N", "N", "Al", "Al", "N", "N", "Ga", "Ga", "Al", "N", "Al", "N", "N", "N", "Ga", "Ga", "Al", "N", "Al", "N", "Ga", "N", "Ga", "N", "Al", "N", "Al", "N", "Ga", "N", "Ga", "N", "Al", "N", "Al", "N", "Ga", "N", "Ga", "N", "Al", "N", "Al", "N", "Ga", "N", "Ga", "N", "Al", "N", "Al", "N", "Ga", "N", "Ga", "N", "Al", "Al", "N", "N", "N", "Ga", "N", "Ga", "Er", "Er", "Ga", "N", "N", "N", "Er", "Er", "Er", "Er", "Er", "Er", "Er", "Er", "Er"], "cartesian_positions_angstrom": [[-0.101, 1.394, -18.235], [0.251, 4.675, -18.252], [-0.038, 8.014, -17.403], [0.183, 2.945, -15.734], [-1.546, 5.382, -15.87], [1.591, 5.488, -14.649], [-1.515, 3.688, -13.264], [-0.106, 5.507, -13.198], [-3.004, 5.408, -13.203], [-1.608, 7.148, -13.156], [0.016, 3.182, -11.434], [0.011, 8.257, -11.418], [0.07, 5.114, -11.369], [-0.043, 10.165, -11.366], [-1.565, 5.689, -10.472], [1.591, 5.665, -10.421], [1.588, 7.622, -10.46], [-1.559, 7.673, -10.385], [-1.566, 5.106, -8.647], [-1.564, 3.209, -8.641], [1.58, 5.111, -8.608], [1.577, 3.22, -8.596], [0.002, 5.684, -7.721], [0.012, 0.586, -7.718], [0.015, 7.645, -7.713], [-0.003, 2.546, -7.711], [-0.002, 5.108, -5.9], [-0.001, 3.213, -5.902], [0.003, 0.01, -5.9], [0.002, 8.31, -5.904], [-1.573, 2.55, -4.994], [1.573, 5.681, -4.994], [1.573, 2.55, -4.994], [-1.573, 5.681, -4.994], [1.573, 5.109, -3.178], [1.573, 3.217, -3.178], [-1.573, 5.109, -3.178], [-1.573, 3.217, -3.178], [0.0, 2.55, -2.27], [0.0, 0.584, -2.27], [0.0, 7.647, -2.27], [0.0, 5.681, -2.27], [0.0, 0.012, -0.454], [0.0, 8.314, -0.454], [0.0, 5.109, -0.454], [0.0, 3.217, -0.454], [1.573, 2.55, 0.454], [-1.573, 5.681, 0.454], [-1.573, 2.55, 0.454], [1.573, 5.681, 0.454], [-1.573, 5.109, 2.27], [-1.573, 3.217, 2.27], [1.573, 5.109, 2.27], [1.573, 3.217, 2.27], [0.0, 7.647, 3.178], [0.0, 5.681, 3.178], [0.0, 2.55, 3.178], [0.0, 0.584, 3.178], [0.0, 5.109, 4.994], [0.0, 3.217, 4.994], [0.0, 0.012, 4.994], [0.0, 8.314, 4.994], [-1.572, 2.565, 5.951], [1.575, 5.7, 5.896], [1.572, 2.542, 5.875], [-1.575, 5.683, 5.875], [-1.575, 5.158, 7.69], [1.573, 5.093, 7.705], [1.566, 3.203, 7.652], [-1.574, 3.25, 7.809], [-0.0, 5.661, 8.627], [-0.092, 7.649, 8.693], [-0.011, 0.569, 8.671], [0.08, 2.56, 8.721], [-1.711, 4.421, 10.546], [1.343, 6.05, 10.617], [-1.481, 8.048, 10.941], [-0.533, 5.749, 11.946], [2.651, 4.632, 11.837], [-1.161, 2.637, 12.14], [0.34, 1.101, 13.094], [0.237, 4.218, 13.235], [0.159, 7.756, 13.248], [-0.918, 2.632, 16.353], [-0.962, 6.052, 16.372], [2.221, 4.394, 16.306], [0.153, 7.83, 18.976], [0.086, 0.893, 19.287], [0.255, 4.37, 19.101]]}}], "notes_on_the_results": {"notes": ["in cell 1 one or more of the contact's atoms have at least four N neighbours, as in their nitride, which the mixed layer's thickness can miss; the barrier is that of this reacted interface", "in cell 1 the two interfaces together hold much more N than the semiconductor's formula gives, as the search could add and remove atoms; a real contact with less N to draw on could have another barrier", "a thin film of so reactive a metal may not keep the strain whose energy is taken out of the interface energy, and that strain energy is worth about 0.09 J/m², or 4% of the interface energy", "in its cell the two crystals have mixed, so the interface isn't abrupt: the barrier there is that of the mixed layer found, and not of the contact's own crystal and face, and the interface energy includes the heat of that reaction, as far as this thin cell and short search let it go", "the search could add or remove atoms at the chemical potentials given, as if from a reservoir, and the interface energy includes what that gained; had the two crystals been their only source, with pure elements left over or the alloy's proportions shifted, the same cells would give −2.09 J/m², or less if those elements reacted in turn", "the learned potential has this contact's own cell up to 4% from r²SCAN's, so its choice of cells is less sure", "the bulk lattices, and any relaxation that isn't's, with its printed forces, are from older builds, which hold a lanthanide's 4f shell in the core by other PAW files: pslibrary's, with an added f projector"]}, "run_times": ["structure search with the learned potential PET-MAD (89 atoms): 342 s on 16 vCPUs (Intel Xeon).", "r²SCAN relaxation in our DFT code (89 atoms): 728 s on 16 vCPUs (Intel Xeon).", "r²SCAN single point of a contact's cell in our DFT code (89 atoms): 117 s on 16 vCPUs (Intel Xeon).", "r²SCAN single point of the bulk semiconductor in our DFT code (4 atoms): 4 s on 16 vCPUs (AMD EPYC).", "r²SCAN single points of the bulk references in our DFT code (4 atoms): 5 s on 8 vCPUs (AMD EPYC).", "r²SCAN single points of the bulk references in our DFT code, 4 runs (1 to 4 atoms): 4 to 7 s each on 16 vCPUs (AMD EPYC, Intel Xeon).", "r²SCAN relaxation of the bulk contact, strained and unstrained, in our DFT code (2 atoms): 113 s on 4 vCPUs (Intel Xeon)."]}